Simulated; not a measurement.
{"formula": "Sc3Rh4Ga", "space_group": "R-3m", "property": "Bader charges", "method": {"name": "r²SCAN, with Bader's analysis of the density", "program": "our DFT code", "known_error": "In our tests on over 100 crystals, our DFT code's and VASP's mean charges of an element differed by 0.01 e in the median, and by about 0.3 e at most, in perchlorates, where our DFT code's match a calculation with all the electrons."}, "notes": ["Sites are numbered by element in the order of the structure's list, and are given only where an element's atoms differ by 0.05 e or more.", "A Bader charge is not an oxidation state: in a salt it's usually smaller, and in an alloy it also counts how the atoms share the space.", "Our own script averages the atoms' charges, and gives any maximum of the density on a bond between two like atoms of a non-metal or metalloid to those atoms.", "Electrons between the atoms, as in an electride, count as an atom's unless the density has a maximum there."], "structure": {"cell": {"a": 4.458, "c": 21.832}, "sites": [["Sc", "3a", 0, 0, 0], ["Sc", "6c", 0, 0, 0.2456], ["Rh", "6c", 0, 0, 0.125], ["Rh", "6c", 0, 0, 0.3764], ["Ga", "3b", 0, 0, 0.5]], "relaxed_in": "r²SCAN", "starting_structure": "a calculated one from the Alexandria database"}, "values": {"mean_charges_e": {"Sc": 1.57, "Rh": -1.25, "Ga": 0.27}, "charges_of_unlike_sites_e": {"Rh1": -1.15, "Rh2": -1.35}, "mean_basin_volumes_Å3": {"Sc": 9.7, "Rh": 20.7, "Ga": 13.5}}, "ground_state": {"method": "r²SCAN", "program": "our DFT code", "energy_above_hull_meV_per_atom": 20, "magnetic_order": "none"}, "run_times": {"this_property": ["Our DFT code, r²SCAN single point with Bader charges (8 atoms, 864 k-points): 21 s on 4 vCPUs (AMD EPYC)."]}}